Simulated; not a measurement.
{"formula": "La2FeC2", "space_group": "Pnma", "property": "Bader charges", "method": {"name": "r²SCAN, with Bader's analysis of the density", "program": "our DFT code", "known_error": "In our tests on over 100 crystals, our DFT code's and VASP's mean charges of an element differed by 0.01 e in the median, and by about 0.3 e at most, in perchlorates, where our DFT code's match a calculation with all the electrons."}, "notes": ["Sites are numbered by element in the order of the structure's list, and are given only where an element's atoms differ by 0.05 e or more.", "A Bader charge is not an oxidation state: in a salt it's usually smaller, and in an alloy it also counts how the atoms share the space.", "Our own script averages the atoms' charges, and gives any maximum of the density on a bond between two like atoms of a non-metal or metalloid to those atoms.", "Electrons between the atoms, as in an electride, count as an atom's unless the density has a maximum there.", "The remaining notes are on the crystal's structure and ground state.", "r²SCAN puts the magnetic metals Cr, Fe and Co too low in energy beside many of their compounds, so one that has been made can seem unstable, most of all where that element is among its competing phases.", "r²SCAN can give a metal moments that are too large, or that the real one lacks, and can choose the wrong order."], "caution": "The crystal's structure or ground state is in some doubt; see the notes after the results.", "structure": {"cell": {"a": 6.057, "b": 5.298, "c": 11.163}, "sites": [["La", "4c", 0.0519, 0.25, 0.2099], ["La", "4c", 0.2288, 0.25, 0.5453], ["Fe", "4c", 0.2379, 0.25, 0.8371], ["C", "4c", 0.2278, 0.25, -0.002], ["C", "4c", 0.4911, 0.25, 0.7526]], "relaxed_in": "r²SCAN", "starting_structure": "a guess, made by putting other elements into a known structure and scaling its cell"}, "values": {"mean_charges_e": {"La": 1.35, "Fe": 0.31, "C": -1.51}, "charges_of_unlike_sites_e": {"La1": 1.13, "La2": 1.58, "C1": -1.6, "C2": -1.41}, "mean_basin_volumes_Å3": {"La": 22.3, "Fe": 13.5, "C": 15.7}}, "ground_state": {"method": "r²SCAN", "program": "our DFT code", "energy_above_hull_meV_per_atom": 123, "magnetic_order": "antiferromagnetic"}, "notes_on_the_results": {"notes": ["The remaining notes are on the crystal's structure and ground state.", "The crystal's relaxation moved far from the starting structure."]}, "run_times": {"this_property": ["Our DFT code, r²SCAN single point with Bader charges (20 atoms, 252 k-points, spin-polarised): 2.2 min on 16 vCPUs (AMD EPYC)."]}}